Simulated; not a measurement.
{"material": "amorphous SiO₂/largely crystalline HfO₂ with an oxide layer of 50% Al and 50% Tc", "family": "dipole layers between amorphous silica and largely crystalline hafnia", "design": {"dopant": "Tc", "codopant": "Al", "share": 50}, "added_cations_1e14_per_cm2": {"Al": 3.63, "Tc": 3.63}, "method": "Learned potentials made this structure. NEP89 quenched the two films, and PET-MAD relaxed them, and then, with every mass set to 25 u, melted the middle of the stack at 5000 K, held it at 3200 K for 4.5 ps, cooled it to 1400 K in 9 ps and then to 100 K, and relaxed it. r²SCAN at 500 eV (PAW, Γ point, dipole correction) then relaxed it for up to 12 steps, towards 0.12 eV/Å. Atoms tagged 0 stayed where the potentials put them, and those tagged 2 moved as one body. The undoped stacks' and crystalline oxides' values were calculated beforehand in the DFT code, with the same PAW files. A threshold shift is the vacuum step of a blank, which is the same stack with a layer of HfO₂, less this stack's. In trials with Tc alone, no chain of bonds joined the silica to the hafnia in 8 of 11 cells. The shift of such a cell is that of two separate faces with the oxide between them, and not of a bonded gate stack.", "check_against_measurements": "This method missed its check: for six elements, differences between mean shifts were 0.32 V off, where 0.25 was allowed and predicting no change gives 0.44. That supports a large change's direction, and not its size. The other quantities are unchecked. Measured with Al alone, in other stacks: +40 mV for each 10¹⁴/cm² (Suarez-Segovia et al., IEEE Electron Device Letters), and +0.12 V for 0.56 nm of its oxide (Zheng et al., IEEE Transactions on Electron Devices, 2022). No measured shift was compared for Tc.", "limits": "There is no silicon channel, gate metal or fixed charge, and the layer was put at the interface by hand. The potentials have no explicit long-range electrostatics. PET-MAD's energies favour large dipoles more than r²SCAN's do, so it probably exaggerates differences between layers. The slab's free faces can set its gap. The melt's height is fixed by an assumed volume for each oxide, which the added thickness mostly repeats.", "note": "This is one small glass. Its step scatters from glass to glass by 0.6 to 1.2 V, depending on the layer, so only the mean of many is a prediction. A state's shares are as the DFT code divides it among the atoms, and another division would give other shares.", "zero_of_the_shifts": "The blank only adds HfO₂ to HfO₂, which should shift nothing, yet its vacuum step lies 0.26 ± 0.05 V from that of the stack with no layer, for an unknown cause. So the zero of these shifts is unsure by about that much, and those from the blank were mostly more negative than the measured ones.", "r2SCAN": {"vacuum_step_hafnia_less_silica_eV": 0.781, "slab_gap_eV": 0.576, "highest_filled_state_shares": {"O": 0.95, "Si": 0.0, "Hf": 0.05, "Al": 0.0, "Tc": 0.0}, "lowest_empty_state_shares": {"O": 0.5, "Si": 0.01, "Hf": 0.0, "Al": 0.01, "Tc": 0.49}, "threshold_shift_V": -2.425, "largest_force_left_eV_per_angstrom": 0.095, "dopants": {"Al": {"effective_coordination_number": 3.85, "oxygen_bond_angstrom": 1.76, "share_of_its_oxygens_on_Si": 0.36, "share_of_its_oxygens_on_Hf": 0.5}, "Tc": {"effective_coordination_number": 3.89, "oxygen_bond_angstrom": 1.72, "share_of_its_oxygens_on_Si": 0.06, "share_of_its_oxygens_on_Hf": 0.44}}, "Si_O_Si_bridges": 44, "oxygens_on_one_Si": 7, "O_O_bonds": 0}, "structure_from_the_learned_potentials": {"cell_angstrom": [10.5, 10.5, 30.0], "elements": "O O O O O O Si Si Si O O O Si O Si Si Si Si O O O O O Si O O O Si O O Si O O O Si O O O Si O O Si O O O O O Si Si O Si O O O O O Si O O Si O Si O Si Si Si O O Si O O O O Hf Hf O Hf Hf O O Hf O O O Hf O O O O O O O Hf O Hf O O O O O Hf Hf O O O Hf Hf Hf O Hf O Hf O O O Hf O Hf O O O O O Hf O O O O O Hf O O Hf O Hf O O O Hf O O Hf Hf O O O O O O O O O O O O O O Al Al O O Tc O O Al O Tc Tc Tc Al O O", "tags": "1100110000001101000110000111010110110110110000010000101110000101010101111222211212222121212221212122212221121111211212122121111222121111111122121111111111111111111111111111", "positions_angstrom": [[0.87, 5.38, 11.821], [3.264, 5.693, 10.733], [2.245, 6.961, 5.801], [9.739, 0.756, 5.015], [9.78, 2.138, 13.364], [0.428, 1.505, 10.844], [4.377, 3.445, 6.583], [8.325, 4.834, 6.363], [2.793, 5.748, 6.73], [3.972, 4.904, 5.95], [1.731, 2.239, 8.653], [9.006, 8.667, 5.342], [3.656, 0.164, 11.578], [4.827, 0.905, 17.469], [6.05, 4.673, 8.591], [9.493, 1.413, 12.019], [5.438, 9.182, 6.419], [8.047, 7.608, 6.14], [8.058, 1.578, 6.786], [2.339, 3.318, 11.065], [4.282, 7.982, 10.149], [2.16, 9.079, 7.552], [0.265, 2.458, 6.591], [9.608, 6.411, 8.374], [4.755, 3.789, 8.143], [6.952, 3.891, 9.739], [5.96, 7.844, 14.653], [0.657, 10.3, 11.003], [3.973, 8.956, 5.744], [8.792, 4.477, 11.656], [6.451, 1.424, 6.663], [8.27, 1.985, 11.136], [3.833, 2.609, 15.137], [10.213, 9.863, 7.222], [10.082, 5.027, 10.893], [0.079, 3.871, 9.849], [1.187, 9.284, 5.144], [5.545, 6.011, 9.289], [3.734, 4.247, 14.743], [9.506, 5.06, 7.476], [9.528, 6.228, 9.965], [2.414, 4.782, 11.798], [5.422, 9.258, 8.062], [1.712, 4.614, 7.201], [3.032, 2.526, 6.469], [6.487, 8.022, 6.013], [5.645, 2.652, 5.951], [4.022, 6.514, 9.535], [9.346, 2.083, 5.925], [3.34, 6.514, 8.042], [2.411, 8.58, 6.016], [6.914, 4.845, 7.21], [6.37, 9.718, 10.26], [8.411, 7.38, 7.748], [0.432, 9.51, 9.651], [9.832, 10.296, 11.954], [1.217, 2.766, 10.074], [0.404, 7.352, 8.145], [8.251, 6.157, 5.426], [1.647, 2.975, 7.224], [6.047, 0.08, 5.86], [5.441, 8.646, 11.075], [5.942, 1.275, 8.196], [7.544, 3.49, 11.215], [10.173, 9.781, 5.601], [5.466, 0.005, 9.118], [8.738, 3.546, 5.441], [4.162, 0.472, 10.021], [0.667, 8.96, 8.166], [6.51, 3.576, 12.413], [2.132, 10.032, 11.502], [3.604, 1.354, 12.614], [8.657, 8.772, 16.381], [2.032, 4.49, 23.453], [9.03, 4.484, 23.459], [0.281, 0.349, 23.161], [0.286, 7.074, 24.554], [7.229, 8.252, 20.911], [5.583, 9.579, 21.256], [7.284, 5.6, 23.174], [1.255, 3.928, 17.469], [7.284, 0.35, 23.168], [5.535, 5.93, 24.985], [0.265, 3.071, 22.97], [3.782, 1.821, 24.554], [5.001, 3.802, 17.56], [2.031, 0.681, 24.971], [4.115, 10.236, 14.99], [5.529, 3.118, 24.939], [4.049, 1.372, 19.981], [2.041, 8.374, 24.917], [3.8, 8.323, 22.966], [0.277, 1.822, 24.553], [5.706, 7.026, 20.893], [3.79, 7.076, 24.554], [2.279, 9.998, 17.434], [9.036, 8.371, 24.931], [1.109, 8.333, 19.018], [2.037, 5.934, 24.977], [2.024, 3.121, 24.92], [5.536, 9.736, 23.45], [2.23, 0.208, 19.607], [9.032, 0.676, 24.979], [3.785, 0.35, 23.159], [5.54, 8.372, 24.929], [0.836, 0.832, 16.562], [8.89, 0.33, 19.725], [5.535, 4.485, 23.462], [6.932, 1.438, 20.167], [5.643, 0.213, 19.284], [8.989, 4.406, 21.369], [7.39, 3.198, 20.913], [5.527, 0.676, 24.977], [6.175, 9.277, 17.013], [1.227, 6.072, 17.517], [7.28, 1.822, 24.561], [8.289, 6.824, 19.564], [9.031, 9.735, 23.452], [7.297, 9.426, 19.322], [9.039, 5.928, 24.983], [3.79, 3.072, 22.973], [2.308, 2.149, 17.393], [3.788, 5.598, 23.169], [3.999, 5.492, 17.883], [9.434, 0.719, 15.846], [8.626, 5.757, 17.018], [6.039, 6.317, 17.884], [9.023, 3.119, 24.937], [7.278, 3.069, 22.976], [2.034, 9.74, 23.446], [8.919, 9.571, 21.283], [0.282, 5.597, 23.168], [3.998, 8.072, 20.745], [5.466, 3.887, 21.176], [0.242, 3.345, 20.828], [1.727, 1.929, 20.568], [2.883, 4.143, 18.912], [4.089, 9.347, 19.105], [4.187, 9.549, 16.739], [1.986, 4.354, 21.393], [0.28, 8.321, 22.968], [7.288, 7.076, 24.561], [3.524, 3.213, 20.701], [7.29, 8.32, 22.971], [7.609, 5.765, 13.816], [8.392, 8.394, 13.556], [2.35, 9.53, 21.162], [2.943, 4.824, 16.077], [3.348, 7.569, 16.91], [0.151, 2.921, 16.126], [0.205, 0.393, 18.785], [5.235, 4.766, 14.63], [7.512, 4.188, 19.009], [9.237, 1.959, 20.786], [1.645, 0.795, 14.836], [2.949, 4.584, 13.315], [6.344, 7.501, 11.818], [6.749, 4.091, 14.077], [4.086, 2.428, 17.021], [0.033, 3.868, 18.932], [7.823, 3.223, 15.059], [7.682, 10.142, 16.427], [4.618, 9.484, 12.171], [0.625, 8.417, 16.267], [9.289, 2.343, 15.073], [7.818, 0.792, 17.798], [7.076, 7.381, 13.501], [1.593, 7.788, 17.49], [7.625, 5.778, 18.353], [3.266, 1.081, 14.302], [7.129, 0.166, 14.922], [3.493, 6.662, 19.451]]}, "structure_after_r2SCAN": {"cell_angstrom": [10.5, 10.5, 30.0], "elements": "O O O O O O Si Si Si O O O Si O Si Si Si Si O O O O O Si O O O Si O O Si O O O Si O O O Si O O Si O O O O O Si Si O Si O O O O O Si O O Si O Si O Si Si Si O O Si O O O O Hf Hf O Hf Hf O O Hf O O O Hf O O O O O O O Hf O Hf O O O O O Hf Hf O O O Hf Hf Hf O Hf O Hf O O O Hf O Hf O O O O O Hf O O O O O Hf O O Hf O Hf O O O Hf O O Hf Hf O O O O O O O O O O O O O O Al Al O O Tc O O Al O Tc Tc Tc Al O O", "tags": "1100110000001101000110000111010110110110110000010000101110000101010101111222211212222121212221212122212221121111211212122121111222121111111122121111111111111111111111111111", "positions_angstrom": [[0.783, 5.43, 11.744], [3.186, 5.755, 10.638], [2.245, 6.961, 5.801], [9.739, 0.756, 5.015], [9.72, 2.343, 13.17], [0.37, 1.525, 10.771], [4.377, 3.445, 6.583], [8.325, 4.834, 6.363], [2.793, 5.748, 6.73], [3.972, 4.904, 5.95], [1.731, 2.239, 8.653], [9.006, 8.667, 5.342], [3.654, 0.246, 11.537], [4.725, 1.292, 17.249], [6.05, 4.673, 8.591], [9.426, 1.446, 11.943], [5.438, 9.182, 6.419], [8.047, 7.608, 6.14], [8.058, 1.578, 6.786], [2.261, 3.387, 11.021], [4.336, 8.0, 10.165], [2.16, 9.079, 7.552], [0.265, 2.458, 6.591], [9.608, 6.411, 8.374], [4.755, 3.789, 8.143], [6.961, 3.853, 9.664], [6.176, 7.876, 14.669], [0.642, 10.34, 10.998], [3.973, 8.956, 5.744], [8.725, 4.436, 11.587], [6.451, 1.424, 6.663], [8.173, 1.935, 11.051], [3.852, 2.941, 14.991], [10.213, 9.863, 7.222], [10.002, 5.017, 10.848], [0.014, 3.88, 9.787], [1.187, 9.284, 5.144], [5.551, 6.008, 9.292], [3.718, 4.555, 14.59], [9.506, 5.06, 7.476], [9.456, 6.241, 9.951], [2.332, 4.87, 11.7], [5.422, 9.258, 8.062], [1.712, 4.614, 7.201], [3.032, 2.526, 6.469], [6.487, 8.022, 6.013], [5.645, 2.652, 5.951], [4.041, 6.554, 9.52], [9.346, 2.083, 5.925], [3.34, 6.514, 8.042], [2.411, 8.58, 6.016], [6.914, 4.845, 7.21], [6.37, 9.796, 10.252], [8.411, 7.38, 7.748], [0.456, 9.511, 9.655], [9.808, 10.34, 11.934], [1.162, 2.794, 10.043], [0.404, 7.352, 8.145], [8.251, 6.157, 5.426], [1.647, 2.975, 7.224], [6.047, 0.08, 5.86], [5.459, 8.728, 11.09], [5.942, 1.275, 8.196], [7.483, 3.45, 11.155], [10.173, 9.781, 5.601], [5.446, 0.017, 9.103], [8.738, 3.546, 5.441], [4.115, 0.462, 9.951], [0.667, 8.96, 8.166], [6.398, 3.597, 12.294], [2.117, 10.138, 11.519], [3.69, 1.535, 12.437], [8.673, 9.109, 16.375], [1.839, 5.141, 23.107], [8.836, 5.135, 23.113], [0.088, 1.0, 22.816], [0.093, 7.725, 24.209], [7.087, 8.868, 20.568], [5.407, 10.21, 20.961], [7.091, 6.25, 22.828], [1.118, 4.354, 17.163], [7.091, 1.001, 22.822], [5.342, 6.581, 24.64], [0.072, 3.721, 22.624], [3.589, 2.472, 24.208], [4.854, 4.254, 17.402], [1.838, 1.332, 24.626], [4.046, 10.537, 14.824], [5.336, 3.769, 24.593], [3.848, 1.994, 19.691], [1.848, 9.025, 24.572], [3.607, 8.974, 22.62], [0.084, 2.473, 24.208], [5.553, 7.663, 20.554], [3.598, 7.727, 24.208], [2.11, 10.333, 17.157], [8.843, 9.022, 24.586], [0.633, 8.66, 18.426], [1.844, 6.585, 24.632], [1.831, 3.771, 24.574], [5.343, 10.386, 23.104], [2.037, 0.837, 19.289], [8.839, 1.327, 24.633], [3.592, 1.001, 22.814], [5.348, 9.023, 24.583], [0.792, 1.198, 16.255], [8.71, 0.96, 19.36], [5.342, 5.136, 23.116], [6.816, 2.129, 19.636], [5.423, 0.814, 19.165], [8.794, 5.046, 21.0], [7.221, 3.829, 20.57], [5.334, 1.326, 24.631], [6.111, 9.6, 16.636], [0.978, 6.497, 16.887], [7.087, 2.473, 24.215], [8.112, 7.465, 19.176], [8.838, 10.386, 23.106], [7.084, 10.063, 18.992], [8.846, 6.579, 24.637], [3.597, 3.722, 22.627], [2.218, 2.546, 17.197], [3.595, 6.249, 22.823], [3.857, 5.989, 17.644], [9.451, 0.962, 15.532], [8.431, 6.346, 16.618], [5.85, 6.853, 17.547], [8.83, 3.77, 24.591], [7.085, 3.72, 22.63], [1.841, 10.39, 23.1], [8.725, 10.223, 20.92], [0.089, 6.247, 22.822], [3.801, 8.605, 20.443], [5.285, 4.512, 20.813], [0.052, 3.969, 20.499], [1.534, 2.541, 20.27], [2.654, 4.691, 18.595], [3.96, 9.848, 18.82], [4.108, 9.898, 16.6], [1.788, 4.991, 21.045], [0.087, 8.972, 22.623], [7.095, 7.726, 24.215], [3.327, 3.831, 20.424], [7.097, 8.971, 22.625], [7.677, 5.777, 13.616], [8.625, 8.338, 13.583], [2.136, 10.109, 20.777], [2.885, 5.205, 15.831], [3.188, 7.949, 16.623], [0.048, 3.262, 15.852], [0.064, 0.954, 18.468], [5.209, 5.086, 14.39], [7.382, 4.806, 18.646], [9.054, 2.572, 20.456], [1.637, 1.252, 14.536], [2.901, 4.771, 13.182], [6.445, 7.657, 11.828], [6.643, 4.218, 13.919], [3.995, 2.836, 16.886], [-0.15, 4.428, 18.571], [7.692, 3.361, 14.909], [7.64, 10.417, 16.126], [4.595, 9.562, 12.15], [0.587, 8.905, 15.655], [9.206, 2.592, 14.871], [7.757, 1.235, 17.299], [7.236, 7.435, 13.472], [1.352, 8.209, 16.978], [7.467, 6.386, 17.984], [3.293, 1.421, 14.135], [7.247, 0.245, 14.505], [3.316, 7.159, 19.188]]}, "run_times": ["melt and quench of 2 cells with the learned potential PET-MAD, 64 runs (172 atoms): 3,551 to 6,414 s each on 4 vCPUs (AMD EPYC, Intel Xeon).", "r²SCAN relaxation, 128 runs (172 atoms): 168 to 1,793 s each on 16 vCPUs (AMD EPYC, Intel Xeon).", "HSE06 single point, 2 runs (172 atoms): 1,101 to 1,253 s each on 16 vCPUs (AMD EPYC, Intel Xeon)."]}